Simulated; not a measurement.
{"formula": "Ni14IrPt", "space_group": "Amm2", "property": "magnetocrystalline anisotropy and orbital moments", "method": {"name": "r²SCAN with spin–orbit coupling, in the projected form, by second variation, summed by tetrahedra, without the spins' canting", "program": "dft", "known_error": "On 20 ferromagnetic metals in our tests, given their measured structures and orders, it had the measured easy direction for 16 and the anisotropy constant within a factor of two for 10, but another order can reverse its sign. r²SCAN has no unique form for spins that can tilt. On 60 random magnets with small cells, in the DFT code but with smearing, older PAW data and coarser k-meshes, the spin–orbit part in its multicollinear form, which we trust less, differed from the projected form's by a median of 21%, and had the other sign for 6."}, "notes": ["The anisotropy field is 2K/M, the magnetic hardness is √(K/μ₀M²), and the bound on the energy product is for a coercivity as large as that field.", "With so heavy an element, second variation can be a third off a self-consistent result.", "The anisotropy is for 0 K, and includes the dipolar energy. We haven't tested the orbital moments against measurements.", "An element's sites are numbered as they come in the structure.", "The remaining notes are on the crystal's structure and ground state.", "r²SCAN can give a metal moments that are too large, or that the real one lacks, and can choose the wrong order."], "structure": {"cell": {"a": 8.174, "b": 5.098, "c": 8.643}, "sites": [["Ni", "2a", 0, 0, -0.0004], ["Ni", "2a", 0, 0, 0.5], ["Ni", "4c", 0.2427, 0, 0.1663], ["Ni", "4c", 0.2453, 0, 0.6674], ["Ni", "4d", 0, 0.2492, 0.75], ["Ni", "4e", 0.5, 0.2494, 0.5874], ["Ni", "8f", 0.242, 0.2477, 0.9199], ["Ir", "2b", 0.5, 0, 0.8387], ["Pt", "2b", 0.5, 0, 0.3384]], "relaxed_in": "r²SCAN", "starting_structure": "a calculated one from the Alexandria database"}, "values": {"anisotropy_constant_MJ_per_m3": 1.1, "anisotropy_energy_meV_per_magnetic_atom": 0.083, "easy_axis": "a", "hard_axis": "b", "direction_is_clear_of_the_k_point_error": true, "anisotropy_field_T": 3.8, "magnetic_hardness_parameter": 1.63, "bound_on_the_energy_product_kJ_per_m3": 104, "spin_magnetisation_T": 0.72, "orbital_moments_μB": {"spins along a": {"Ni1": 0.047, "Ni2": 0.047, "Ni3": 0.058, "Ni4": 0.057, "Ni5": 0.055, "Ni6": 0.026, "Ni7": 0.051, "Ir": 0.059, "Pt": 0.049}, "spins along c": {"Ni1": 0.048, "Ni2": 0.048, "Ni3": 0.054, "Ni4": 0.058, "Ni5": 0.053, "Ni6": 0.047, "Ni7": 0.041, "Ir": 0.066, "Pt": 0.066}}}, "ground_state": {"method": "r²SCAN", "program": "dft", "energy_above_hull_meV_per_atom": 43, "magnetic_order": "ferromagnetic"}, "notes_on_the_results": {"notes": ["Spin–orbit coupling is added to the collinear state by second variation. In r²SCAN the spin moments within atomic spheres are Ni1 0.80, Ni2 0.77, Ni3 0.95, Ni4 0.88, Ni5 0.81, Ni6 0.65, Ni7 0.81, Ir 0.53, Pt 0.28 μB. The magnetic atoms are taken to be those of Ni1, Ni2, Ni3, Ni4, Ni5, Ni6, Ni7 and Ir.", "The easiest direction is a. Spins along c cost 0.083 meV per magnetic atom more, and along b, the hardest, 0.354. The barrier between the first two is K = 1.10 MJ/m³, to within about 0.11 from the k-points and how they are summed.", "In meV per magnetic atom, the energy along c less that along a is made of +0.087 from spin–orbit coupling in second variation with smearing, −0.004 from removing the smearing and +0.000 from the dipolar fields between the atoms (without a sample's shape). Half the change in each element's spin–orbit energy is Ni −0.003, Ir +0.044, Pt +0.040. That splits what two elements cause together equally between them, and would add up to the first part if second order were exact.", "Orbital moments are means over a site's atoms, projected on orthogonalised (Löwdin) atomic orbitals, in second variation, and positive where parallel to the atom's spin.", "The dipolar part is summed over the spin density of the run without spin–orbit coupling. It leaves out each atom's field on itself, taking an atom to be all the points that lie nearest to it.", "In its projected form, r²SCAN sees the spin density only along the direction that is being tested, so a tilt of the spins away from that direction has no exchange field. Symmetry lets the spins cant when they lie along some of these directions. The projected form leaves out the energy of that canting, which can exceed the whole anisotropy, and reverse its sign.", "The finest k-mesh has 6,912 points. The directions' energies are summed on it by tetrahedra, which have no smearing but converge more slowly with the k-mesh. The density, the spin and orbital moments and the elements' shares have a Gaussian smearing of 0.1 eV. The PAW data and the cutoff, of 627 eV, are the defaults of the DFT code."]}, "run_times": {"this_property": ["r²SCAN single point (16 atoms, 256 k-points, spin-polarised): 4.9 min on 16 vCPUs (Intel Xeon).", "NumPy and SciPy, dipolar sum over the spin density: 7 s on 16 vCPUs (Intel Xeon).", "r²SCAN single point with force-theorem magnetic anisotropy, continued from the converged state, 2 runs (16 atoms, 256 k-points, spin-polarised): 17 min (2,048-point k-mesh for the non-self-consistent bands) and 38 min (6,912-point k-mesh for the non-self-consistent bands) on 16 vCPUs (Intel Xeon).", "Together these used 16 vCPU-hours."]}}